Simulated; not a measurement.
{"material": "amorphous SiO₂/largely crystalline HfO₂ with an oxide layer of 75% Ge and 25% Mg", "family": "dipole layers between amorphous silica and largely crystalline hafnia", "design": {"dopant": "Mg", "codopant": "Ge", "share": 75}, "added_cations_1e14_per_cm2": {"Ge": 5.44, "Mg": 1.81}, "method": "Learned potentials made this structure. NEP89 quenched the two films, and PET-MAD relaxed them, and then, with every mass set to 25 u, melted the middle of the stack at 5000 K, held it at 3200 K for 4.5 ps, cooled it to 1400 K in 9 ps and then to 100 K, and relaxed it. r²SCAN at 500 eV (PAW, Γ point, dipole correction) then relaxed it for up to 12 steps, towards 0.12 eV/Å. Atoms tagged 0 stayed where the potentials put them, and those tagged 2 moved as one body. The undoped stacks' and crystalline oxides' values were calculated beforehand in the DFT code, with the same PAW files. A threshold shift is the vacuum step of a blank, which is the same stack with a layer of HfO₂, less this stack's.", "check_against_measurements": "This method missed its check: for six elements, differences between mean shifts were 0.32 V off, where 0.25 was allowed and predicting no change gives 0.44. That supports a large change's direction, and not its size. The other quantities are unchecked. No measured shift was compared for Ge.", "limits": "There is no silicon channel, gate metal or fixed charge, and the layer was put at the interface by hand. The potentials have no explicit long-range electrostatics. PET-MAD's energies favour large dipoles more than r²SCAN's do, so it probably exaggerates differences between layers. The slab's free faces can set its gap. The melt's height is fixed by an assumed volume for each oxide, which the added thickness mostly repeats.", "note": "This is one small glass. Its step scatters from glass to glass by 0.6 to 1.2 V, depending on the layer, so only the mean of many is a prediction. A state's shares are as the DFT code divides it among the atoms, and another division would give other shares.", "zero_of_the_shifts": "The blank only adds HfO₂ to HfO₂, which should shift nothing, yet its vacuum step lies 0.26 ± 0.05 V from that of the stack with no layer, for an unknown cause. So the zero of these shifts is unsure by about that much, and those from the blank were mostly more negative than the measured ones. This layer's mean shift is negative from the blank and positive from the stack with no layer, so the calculation doesn't show which way it moves a threshold.", "threshold_shift_of_all_cells_V": {"mean": -0.193, "standard_error": 0.07, "cells": 127, "mean_from_the_stack_with_no_layer": 0.063}, "r2SCAN": {"vacuum_step_hafnia_less_silica_eV": -3.129, "slab_gap_eV": 1.148, "highest_filled_state_shares": {"O": 0.94, "Si": 0.06, "Hf": 0.0, "Ge": 0.0, "Mg": 0.0}, "lowest_empty_state_shares": {"O": 0.4, "Si": 0.0, "Hf": 0.6, "Ge": 0.0, "Mg": 0.0}, "threshold_shift_V": 1.427, "largest_force_left_eV_per_angstrom": 0.091, "dopants": {"Ge": {"effective_coordination_number": 4.07, "oxygen_bond_angstrom": 1.759, "share_of_its_oxygens_on_Si": 0.47, "share_of_its_oxygens_on_Hf": 0.16}, "Mg": {"effective_coordination_number": 4.61, "oxygen_bond_angstrom": 2.016, "share_of_its_oxygens_on_Si": 0.2, "share_of_its_oxygens_on_Hf": 0.5}}, "Si_O_Si_bridges": 42, "oxygens_on_one_Si": 12, "O_O_bonds": 0}, "structure_from_the_learned_potentials": {"cell_angstrom": [10.5, 10.5, 29.0], "elements": "O O O O O Si Si Si Si O Si Si O O O O O O O O Si Si O O Si Si O O O O Si O O Si Si O O Si O O Si Si Si Si O Si O O O O O O Si Si O O O Si O O O O O Si O O O O O Si O O Hf O Hf Hf Hf Hf O O O O O O O O O O O Hf O O O O O O O O O O O O O O Hf Hf Hf O O O O O Hf Hf Hf O O O O O Hf Hf Hf Hf Hf Hf O Hf O Hf Hf O O O O O Hf Hf O O Hf O O O O O O O Ge O Ge Mg O O O O O Ge Ge Ge O O Ge Mg O O", "tags": "0110100111100100111001010110001111000011111110111000011100000000001110012211112111212112212221211212122112122121212112121221222211221111212221121111111111111111111111", "positions_angstrom": [[1.5, 6.109, 8.708], [3.306, 10.265, 15.418], [7.899, 8.866, 11.02], [9.453, 1.032, 5.381], [8.797, 6.657, 11.982], [4.208, 8.184, 6.386], [9.647, 2.476, 6.176], [8.802, 5.242, 11.084], [9.266, 8.163, 11.474], [5.419, 8.054, 11.559], [7.355, 3.726, 9.537], [3.072, 6.487, 8.575], [7.533, 4.379, 8.078], [9.303, 4.39, 12.431], [8.498, 3.562, 5.763], [2.8, 2.696, 7.7], [2.153, 1.54, 9.95], [1.928, 3.034, 12.187], [3.243, 7.106, 12.603], [9.347, 2.106, 7.739], [7.524, 4.675, 6.491], [0.98, 1.902, 12.939], [7.769, 8.031, 7.82], [3.137, 9.224, 10.859], [6.704, 9.218, 7.85], [0.059, 6.758, 9.082], [9.859, 6.709, 14.659], [3.265, 4.152, 5.616], [8.193, 6.123, 6.107], [9.105, 8.671, 5.58], [2.732, 1.76, 11.451], [4.312, 1.977, 11.257], [9.116, 0.597, 9.901], [5.297, 1.348, 10.12], [9.963, 10.041, 5.893], [0.976, 9.902, 5.373], [5.645, 8.907, 6.665], [2.952, 1.328, 8.565], [6.054, 0.156, 10.851], [10.196, 1.653, 12.017], [7.081, 8.628, 16.304], [3.786, 7.833, 11.236], [8.947, 1.729, 11.053], [3.814, 6.963, 14.11], [9.73, 5.532, 9.788], [2.338, 2.895, 6.144], [7.671, 1.593, 12.006], [3.646, 6.681, 10.069], [7.263, 4.968, 10.605], [3.351, 7.867, 7.74], [0.69, 3.065, 6.012], [9.98, 10.101, 7.515], [4.397, 5.188, 6.254], [6.314, 9.07, 10.717], [5.915, 8.844, 9.182], [4.973, 8.148, 14.318], [5.934, 4.643, 6.051], [2.359, 10.478, 5.988], [3.961, 5.355, 7.823], [3.424, 9.337, 5.566], [2.252, 0.192, 7.621], [2.692, 1.472, 5.394], [4.458, 0.77, 8.829], [8.807, 7.499, 6.713], [10.143, 7.243, 7.576], [4.354, 6.725, 5.64], [10.31, 7.947, 10.225], [8.758, 3.109, 10.183], [6.233, 2.58, 9.592], [9.003, 0.622, 8.296], [7.481, 0.161, 7.867], [9.872, 8.875, 12.818], [3.957, 5.065, 23.198], [5.107, 3.314, 23.623], [8.369, 8.618, 19.53], [5.579, 3.308, 18.107], [0.362, 6.756, 18.362], [0.497, 10.174, 18.084], [10.357, 3.324, 23.627], [1.544, 10.19, 19.848], [4.093, 6.757, 19.814], [1.57, 3.311, 19.928], [2.665, 3.322, 23.573], [9.732, 2.171, 16.967], [5.427, 5.066, 21.809], [9.388, 3.238, 19.549], [9.565, 5.185, 17.832], [5.426, 8.567, 21.806], [10.353, 10.323, 23.622], [5.577, 10.428, 18.236], [7.911, 10.321, 23.572], [7.953, 8.571, 21.615], [5.428, 1.569, 21.804], [6.898, 1.608, 17.98], [2.662, 10.319, 23.569], [6.853, 10.336, 19.966], [4.672, 8.526, 18.108], [2.706, 1.574, 21.614], [5.943, 9.824, 16.14], [2.704, 8.573, 21.61], [5.993, 3.19, 13.377], [5.104, 10.318, 23.619], [5.102, 6.816, 23.621], [8.136, 8.845, 15.131], [5.548, 6.684, 18.314], [1.292, 10.324, 22.096], [2.973, 1.584, 19.448], [7.955, 5.07, 21.617], [10.353, 6.82, 23.623], [4.108, 3.292, 19.661], [7.91, 6.824, 23.572], [2.685, 7.096, 15.214], [6.546, 3.318, 22.097], [8.097, 1.603, 19.541], [1.295, 3.324, 22.098], [4.398, 5.075, 17.932], [6.891, 6.978, 19.852], [7.957, 1.573, 21.616], [4.384, 1.583, 17.865], [7.914, 3.321, 23.574], [3.008, 5.019, 19.491], [3.955, 8.567, 23.195], [9.205, 8.571, 23.2], [8.303, 5.047, 19.566], [6.541, 6.818, 22.098], [9.208, 5.07, 23.201], [2.661, 6.823, 23.565], [3.96, 1.567, 23.198], [1.588, 6.838, 19.934], [0.389, 3.376, 18.204], [6.543, 10.319, 22.097], [0.176, 8.573, 21.81], [6.695, 7.074, 16.573], [6.821, 3.307, 19.954], [1.473, 1.549, 18.022], [7.349, 9.117, 17.86], [9.209, 1.573, 23.201], [3.096, 8.553, 19.509], [0.178, 1.576, 21.81], [2.706, 5.068, 21.612], [1.29, 6.822, 22.094], [9.42, 0.052, 19.315], [6.157, 3.844, 16.11], [0.176, 5.072, 21.808], [2.093, 0.73, 12.592], [8.072, 1.541, 14.757], [0.49, 2.113, 14.463], [7.303, 5.604, 14.341], [8.994, 5.409, 13.835], [9.802, 8.444, 18.03], [6.83, 1.658, 13.508], [2.178, 8.781, 15.798], [9.236, 4.203, 15.201], [9.42, 6.781, 19.829], [0.317, 9.357, 15.618], [5.659, 0.39, 13.634], [1.591, 5.035, 17.987], [4.789, 9.841, 14.732], [9.465, 2.444, 15.269], [5.878, 4.496, 14.504], [4.514, 5.481, 14.27], [6.941, 5.027, 18.156], [9.759, 8.5, 14.542], [7.828, 5.238, 16.399], [4.093, 10.363, 19.708], [1.822, 8.536, 17.853]]}, "structure_after_r2SCAN": {"cell_angstrom": [10.5, 10.5, 29.0], "elements": "O O O O O Si Si Si Si O Si Si O O O O O O O O Si Si O O Si Si O O O O Si O O Si Si O O Si O O Si Si Si Si O Si O O O O O O Si Si O O O Si O O O O O Si O O O O O Si O O Hf O Hf Hf Hf Hf O O O O O O O O O O O Hf O O O O O O O O O O O O O O Hf Hf Hf O O O O O Hf Hf Hf O O O O O Hf Hf Hf Hf Hf Hf O Hf O Hf Hf O O O O O Hf Hf O O Hf O O O O O O O Ge O Ge Mg O O O O O Ge Ge Ge O O Ge Mg O O", "tags": "0110100111100100111001010110001111000011111110111000011100000000001110012211112111212112212221211212122112122121212112121221222211221111212221121111111111111111111111", "positions_angstrom": [[1.5, 6.109, 8.708], [3.398, 10.608, 15.427], [7.93, 8.821, 10.952], [9.453, 1.032, 5.381], [8.934, 6.664, 11.958], [4.208, 8.184, 6.386], [9.647, 2.476, 6.176], [8.855, 5.185, 11.032], [9.325, 8.2, 11.388], [5.47, 8.026, 11.554], [7.339, 3.75, 9.539], [3.072, 6.487, 8.575], [7.533, 4.379, 8.078], [9.356, 4.424, 12.43], [8.498, 3.562, 5.763], [2.8, 2.696, 7.7], [2.154, 1.514, 9.954], [2.012, 3.039, 12.125], [3.21, 7.3, 12.576], [9.347, 2.106, 7.739], [7.524, 4.675, 6.491], [1.023, 2.007, 12.92], [7.769, 8.031, 7.82], [3.35, 9.448, 10.883], [6.704, 9.218, 7.85], [0.081, 6.767, 9.053], [9.838, 6.955, 14.657], [3.265, 4.152, 5.616], [8.193, 6.123, 6.107], [9.105, 8.671, 5.58], [2.766, 1.68, 11.446], [4.344, 1.927, 11.27], [9.129, 0.651, 9.905], [5.316, 1.313, 10.117], [9.963, 10.041, 5.893], [0.976, 9.902, 5.373], [5.645, 8.907, 6.665], [2.952, 1.328, 8.565], [6.167, 0.161, 10.813], [10.224, 1.734, 12.021], [7.219, 9.019, 16.12], [3.81, 7.994, 11.192], [8.991, 1.797, 11.037], [3.814, 7.202, 14.055], [9.744, 5.549, 9.745], [2.338, 2.895, 6.144], [7.706, 1.695, 11.979], [3.6, 6.786, 10.073], [7.282, 5.004, 10.606], [3.351, 7.867, 7.74], [0.69, 3.065, 6.012], [9.98, 10.101, 7.515], [4.397, 5.188, 6.254], [6.33, 9.058, 10.697], [5.91, 8.831, 9.172], [4.942, 8.435, 14.267], [5.934, 4.643, 6.051], [2.359, 10.478, 5.988], [3.961, 5.355, 7.823], [3.424, 9.337, 5.566], [2.252, 0.192, 7.621], [2.692, 1.472, 5.394], [4.458, 0.77, 8.829], [8.807, 7.499, 6.713], [10.143, 7.243, 7.576], [4.354, 6.725, 5.64], [10.37, 7.972, 10.167], [8.795, 3.202, 10.191], [6.259, 2.573, 9.616], [9.003, 0.622, 8.296], [7.481, 0.161, 7.867], [9.959, 8.975, 12.674], [4.181, 5.474, 22.999], [5.331, 3.723, 23.423], [8.568, 9.033, 19.325], [5.768, 3.695, 17.926], [0.558, 7.161, 18.152], [0.674, 10.599, 17.898], [10.581, 3.733, 23.427], [1.752, 10.613, 19.658], [4.282, 7.154, 19.643], [1.762, 3.714, 19.735], [2.889, 3.73, 23.374], [9.832, 2.449, 16.924], [5.652, 5.474, 21.61], [9.6, 3.645, 19.393], [9.775, 5.567, 17.67], [5.651, 8.976, 21.607], [10.578, 10.732, 23.422], [5.761, 10.829, 18.045], [8.136, 10.73, 23.373], [8.178, 8.98, 21.416], [5.652, 1.977, 21.604], [7.074, 1.996, 17.801], [2.886, 10.727, 23.37], [7.063, 10.739, 19.772], [4.863, 8.914, 17.955], [2.93, 1.982, 21.415], [6.054, 10.177, 15.98], [2.929, 8.981, 21.41], [6.069, 3.458, 13.27], [5.328, 10.726, 23.42], [5.326, 7.224, 23.422], [8.243, 9.231, 14.928], [5.735, 7.073, 18.152], [1.517, 10.732, 21.897], [3.169, 1.984, 19.242], [8.18, 5.478, 21.418], [10.577, 7.229, 23.423], [4.298, 3.694, 19.486], [8.134, 7.233, 23.373], [2.71, 7.342, 15.196], [6.77, 3.726, 21.898], [8.318, 2.01, 19.317], [1.52, 3.733, 21.899], [4.589, 5.475, 17.762], [7.093, 7.377, 19.674], [8.181, 1.982, 21.416], [4.564, 1.983, 17.684], [8.138, 3.73, 23.374], [3.197, 5.421, 19.284], [4.179, 8.975, 22.996], [9.429, 8.979, 23.001], [8.515, 5.453, 19.364], [6.766, 7.226, 21.898], [9.432, 5.479, 23.002], [2.885, 7.231, 23.366], [4.184, 1.976, 22.998], [1.783, 7.246, 19.736], [0.569, 3.77, 18.015], [6.768, 10.728, 21.897], [0.401, 8.981, 21.611], [6.855, 7.467, 16.41], [7.036, 3.704, 19.764], [1.672, 1.959, 17.829], [7.541, 9.525, 17.662], [9.433, 1.982, 23.002], [3.289, 8.958, 19.304], [0.402, 1.985, 21.611], [2.93, 5.476, 21.413], [1.515, 7.23, 21.894], [9.627, 0.442, 19.167], [6.279, 4.174, 15.976], [0.4, 5.48, 21.609], [2.073, 0.76, 12.66], [8.074, 1.848, 14.753], [0.522, 2.32, 14.433], [7.384, 5.875, 14.184], [9.082, 5.654, 13.679], [9.994, 8.858, 17.857], [6.872, 1.915, 13.452], [2.266, 9.097, 15.613], [9.321, 4.481, 15.13], [9.624, 7.188, 19.631], [0.415, 9.63, 15.425], [5.661, 0.687, 13.544], [1.784, 5.424, 17.804], [4.813, 10.139, 14.632], [9.504, 2.725, 15.206], [5.963, 4.794, 14.359], [4.571, 5.753, 14.246], [7.137, 5.429, 17.971], [9.848, 8.734, 14.401], [7.967, 5.661, 16.19], [4.294, 10.768, 19.527], [1.992, 8.954, 17.678]]}, "run_times": ["melt and quench of 2 cells with the learned potential PET-MAD, 64 runs (166 atoms): 1,960 to 6,501 s each on 4 vCPUs (AMD EPYC, Intel Xeon).", "r²SCAN relaxation, 128 runs (166 atoms): 92 to 930 s each on 16 vCPUs (AMD EPYC, Intel Xeon).", "HSE06 single point, 4 runs (166 atoms): 463 to 975 s each on 16 vCPUs (AMD EPYC, Intel Xeon)."]}